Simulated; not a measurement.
{"formula": "Ca2Pd4Bi3", "space_group": "Cmce", "property": "plasma frequency and Fermi velocity", "method": {"name": "r²SCAN", "program": "The DFT code and BoltzTraP2 26.3.1", "known_error": "In our tests on 28 metals, its plasma frequencies missed the measured ones by 13% in the median and were mostly too high, most of all in the magnets Fe and FeSn, at 1.7 and 2.6 times the measured."}, "notes": ["BoltzTraP2 interpolated the bands from 1620 irreducible k-points. The sums over the Fermi surface are at 300 K, without spin–orbit coupling. The plasma frequency is Drude's, unscreened. All electrons are taken to have one mean free path λ, which isn't calculated. Correlations that make electrons heavier are left out."], "values": {"plasma_frequency_eV": 3.19, "rms_fermi_velocity_1e5_m_per_s": 5.24, "resistivity_times_mean_free_path_1e-16_ohm_m2": 27.4, "lowest_plasma_frequency_eV": 3.18, "highest_plasma_frequency_eV": 3.21, "resistivity_times_mean_free_path_along_best_axis_1e-16_ohm_m2": 25.7, "resistivity_times_mean_free_path_along_worst_axis_1e-16_ohm_m2": 29.0}, "structure": {"cell": {"a": 6.391, "b": 17.136, "c": 7.444}, "sites": [["Ca", "8f", 0, 0.0986, 0.4093], ["Pd", "8e", 0.25, 0.4244, 0.25], ["Pd", "8f", 0, 0.1627, 0.0136], ["Bi", "4a", 0, 0, 0], ["Bi", "8e", 0.25, 0.2574, 0.25]], "relaxed_in": "r²SCAN", "starting_structure": "a calculated one from the Alexandria database"}, "ground_state": {"method": "r²SCAN", "program": "dft", "energy_above_hull_meV_per_atom": 48, "magnetic_order": "none"}, "notes_on_the_results": {"notes": ["The plasma frequency is 3.21 eV along c, 3.19 along a and 3.18 along b, with a root mean square of 3.19. On their own k-mesh, these sums have 0.32 states per eV and atom at the Fermi level.", "The resistivity times λ is 25.7 × 10⁻¹⁶ Ω m² along c, 27.8 along b and 29.0 along a, with a harmonic mean of 27.4."]}, "run_times": {"this_property": ["r²SCAN single point with band energies, 11 runs (18 atoms, 120 k-points): from 33 s (bands at 42 k-points) to 2.1 min (bands at 540 k-points) on 16 vCPUs (Intel Xeon), summing to 15 min.", "BoltzTraP2, band interpolation and Boltzmann transport, 5 runs (18 atoms): from 3 s (6 bands, 42 irreducible k-points) to 21 s (8 bands, 1,620 irreducible k-points) on 4 vCPUs, summing to 41 s.", "Together these used 4.0 vCPU-hours."]}}